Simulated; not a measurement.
{"formula": "V2AlC", "space_group": "P6_3/mmc", "property": "relaxed structure and ground state", "method": {"name": "vdW-DF3-opt2", "program": "VASP 6.6.1", "in_general": "The crystal is relaxed with density functional theory in VASP, a plane-wave PAW code, using vdW-DF3-opt2, a nonlocal van der Waals functional, with spin. DFT starts from a learned potential's guess (PET-MAD or PET-OMat) where that lies near the starting structure, and from the starting structure too where the guess goes far. A few collinear magnetic orders are tried wherever a moment survives, and the relaxation keeps the starting symmetry unless such an order lowers it. All this is at 0 K, for perfectly ordered crystals, without zero-point energy, spin–orbit coupling or a Hubbard U. VASP gives the energies, forces and stresses, and our own optimiser moves the atoms and the cell, with the stress corrected for the finite cutoff."}, "structure": {"cell": {"a": 2.891, "c": 13.058}, "sites": [["V", "4f", "1/3", "2/3", 0.5856], ["Al", "2c", "1/3", "2/3", 0.25], ["C", "2a", 0, 0, 0]], "relaxed_in": "vdW-DF3-opt2", "starting_structure": "a calculated one from the Materials Project", "before_relaxation": {"space_group": "P6_3/mmc", "cell": {"a": 2.888, "c": 13.105}, "sites": [["V", "4f", "1/3", "2/3", 0.5864], ["Al", "2c", "1/3", "2/3", 0.25], ["C", "2a", 0, 0, 0]]}}, "values": {"volume_Å3_per_atom": 11.82, "density_g_per_cm3": 4.95, "formation_energy_eV_per_atom": -0.559, "band_gap_eV": 0.0, "magnetic_order": "none"}, "notes_on_the_results": {"notes": ["Relaxed V₂AlC: space group P6_3/mmc, 8 atoms in the primitive cell, 11.82 Å³ per atom, 4.95 g/cm³", "Neighbours: V has 3 C at 2.01 Å, 3 Al at 2.72 Å and 9 V (3 at 2.79 and 6 at 2.89 Å). Al has 6 V at 2.72 Å and 6 Al at 2.89 Å [anticuboctahedron]. C has 6 V at 2.01 Å [CV₆ octahedron].", "Formation energy: −0.559 eV per atom, from bcc V (space group Im-3m), fcc Al (space group Fm-3m) and graphite (space group P6_3/mmc).", "Magnetism: no moments. No lower state came from starting with parallel or opposed spins.", "Band gap (vdW-DF3-opt2): none, so it is a metal. The density of states at the Fermi level, averaged over about 0.1 eV, is 0.60 per eV per atom."]}, "run_times": {"this_calculation": ["VASP, vdW-DF3-opt2 single point, 10 runs (8 atoms): from 36 s (363 k-points, light settings) to 79 s (363 k-points, spin-polarised, light settings) on 16 vCPUs, summing to 9.2 min.", "VASP, vdW-DF3-opt2 single point, 2 runs (16 atoms, 216 k-points, spin-polarised, light settings): 2.5 to 3.0 min each on 32 vCPUs.", "The learned potential PET-OMat, finite-difference Hessian to precondition DFT's relaxation (8 atoms): 8 s on 4 vCPUs (AMD EPYC).", "VASP, vdW-DF3-opt2 relaxation (8 atoms, 300 k-points, 3 steps): 2.0 min on 16 vCPUs (AMD EPYC).", "VASP, vdW-DF3-opt2 single point with band energies (8 atoms, 588 k-points, bands at 111 k-points): 71 s on 16 vCPUs (AMD EPYC).", "Together these used 6.2 vCPU-hours."]}}